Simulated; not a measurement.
{"formula": "CaMgCu2Ga2", "space_group": "P-3m1", "property": "Bader charges", "method": {"name": "r²SCAN, with Bader's analysis of the density", "program": "our DFT code", "known_error": "In our tests on over 100 crystals, our DFT code's and VASP's mean charges of an element differed by 0.01 e in the median, and by about 0.3 e at most, in perchlorates, where our DFT code's match a calculation with all the electrons."}, "notes": ["A Bader charge is not an oxidation state: in a salt it's usually smaller, and in an alloy it also counts how the atoms share the space.", "Our own script averages the atoms' charges, and gives any maximum of the density on a bond between two like atoms of a non-metal or metalloid to those atoms.", "Electrons between the atoms, as in an electride, count as an atom's unless the density has a maximum there."], "values": {"mean_charges_e": {"Ca": 1.41, "Mg": 1.59, "Cu": -0.84, "Ga": -0.66}, "mean_basin_volumes_Å3": {"Ca": 14.9, "Mg": 5.7, "Cu": 20.6, "Ga": 23.6}}, "structure": {"cell": {"a": 4.247, "c": 6.979}, "sites": [["Ca", "1a", 0, 0, 0], ["Mg", "1b", 0, 0, 0.5], ["Cu", "2d", "1/3", "2/3", 0.3208], ["Ga", "2d", "1/3", "2/3", 0.7058]], "relaxed_in": "r²SCAN", "starting_structure": "a calculated one from the Alexandria database"}, "ground_state": {"method": "r²SCAN", "program": "our DFT code", "energy_above_hull_meV_per_atom": 35, "magnetic_order": "none"}, "run_times": {"this_property": ["Our DFT code, r²SCAN single point with Bader charges (6 atoms, 972 k-points): 36 s on 4 vCPUs (Intel Xeon)."]}}